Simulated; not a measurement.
{"formula": "Li2BeCl4", "space_group": "Pnma", "property": "relaxed structure and formation energy", "method": {"name": "r²SCAN", "program": "dft", "known_error": "On oxides and halides in our tests, it missed measured formation enthalpies by 0.07 eV per atom and volumes by 1% on average. Its competing phases and elements may have used any of our builds. Put on one zero, their energies agreed within 0.13 meV per atom in nine of ten, but about one magnetic run in fifty ended in another state."}, "notes": ["A learned potential took the relaxation's first steps, and DFT finished it. No distortion of lower symmetry was looked for, except any that an order of spins or orbitals brings, so the crystal may be unstable against one.", "The hull is built from a list of measured and predicted phases of these elements, in the same method. Most of those were relaxed by a learned potential and then loosely by DFT, which in a few left the potential's cell as it was.", "A label such as Li1 counts that element's sites, in the structure's order.", "The formation energy is relative to bcc Li, hcp Be and Cl₂ molecules.", "The relaxed crystal is itself among the listed phases, one from the Materials Project.", "The gap of a halide in r²SCAN is typically 25 to 35% too narrow, by our tests."], "structure": {"cell": {"a": 12.469, "b": 7.301, "c": 5.792}, "sites": [["Li", "4a", 0, 0, 0], ["Li", "4c", 0.2317, 0.25, 0.4904], ["Be", "4c", 0.4114, 0.25, 0.8967], ["Cl", "4c", 0.0633, 0.25, 0.7389], ["Cl", "4c", 0.4096, 0.25, 0.2426], ["Cl", "8d", 0.1633, 0.5269, 0.2571]], "relaxed_in": "r²SCAN", "before_relaxation": {"source": "a calculated one from the Materials Cloud three-dimensional crystals database, as copied in the data set Massive Atomic Diversity", "space_group": "Pnma", "cell": {"a": 12.358, "b": 7.244, "c": 5.74}, "sites": [["Li", "4a", 0, 0, 0], ["Li", "4c", 0.2329, 0.25, 0.4912], ["Be", "4c", 0.4116, 0.25, 0.8975], ["Cl", "4c", 0.0641, 0.25, 0.7386], ["Cl", "4c", 0.4096, 0.25, 0.2458], ["Cl", "8d", 0.1637, 0.5264, 0.2573]]}}, "values": {"formation_energy_eV_per_atom": -1.901, "energy_above_hull_meV_per_atom": 0, "cohesive_energy_eV_per_atom": 3.64, "band_gap_eV": 7.21, "gap_is_direct": true, "least_direct_gap_eV": 7.21, "density_g_per_cm3": 2.07, "volume_Å3_per_atom": 18.83, "magnetic_order": "none", "dimensions_of_bonding": 3, "is_polar": false, "nearest_neighbours_Å": {"Be–Cl": 2.0, "Li–Cl": 2.5}, "neighbours": {"Li1": "6 Cl (2 at 2.50, 2 at 2.53 and 2 at 2.61 Å) [LiCl₆ octahedron, angles 81 to 99°]", "Li2": "6 Cl at 2.55 to 2.64 Å [LiCl₆ octahedron, angles 78 to 103°]", "Be": "4 Cl (1 at 2.00, 2 at 2.04 and 1 at 2.05 Å) [BeCl₄ tetrahedron, angles 106 to 113°]", "Cl1": "1 Be at 2.05 Å and 3 Li (2 at 2.50 and 1 at 2.55 Å)", "Cl2": "1 Be at 2.00 Å and 3 Li (2 at 2.61 and 1 at 2.64 Å)", "Cl3": "1 Be at 2.04 Å and 3 Li (1 at 2.53, 1 at 2.58 and 1 at 2.60 Å)"}, "shortest_distances_of_other_pairs_Å": {"Li–Be": 3.14, "Li–Li": 3.65}, "lowest_mixture_of_other_formulas": [{"formula": "LiCl", "space_group": "Fm-3m", "share_of_atoms": 0.571, "formation_energy_eV_per_atom": -2.071, "structure_is_from": "the Materials Project"}, {"formula": "BeCl2", "space_group": "I4_1/acd", "share_of_atoms": 0.429, "formation_energy_eV_per_atom": -1.651, "structure_is_from": "the Materials Project"}], "energy_above_that_mixture_meV_per_atom": -11}, "measured": ["Measured on Li2BeCl4 (phase not stated): formation enthalpy -1320 kJ/mol, or -1.9544 eV/atom (298 K).", "Measured on Li2BeCl4 (phase not stated): formation enthalpy -1320 kJ/mol (298 K)."], "notes_on_the_results": {"notes": ["Through its 6 Cl, Li1 shares edges with 4 Li and 2 Be, and corners with 4 Li (Li–Cl–Li 121 to 127°) and 2 Be. Through its 6 Cl, Li2 shares edges with 2 Li and 1 Be, and corners with 8 Li (Li–Cl–Li 121 to 130°) and 4 Be. Through its 4 Cl, Be shares edges with 3 Li, and corners with 6 Li.", "Another structure of this formula, one from OQMD in space group I-42m, lies 7 meV per atom above the crystal.", "No moments survive from a start with parallel spins.", "The band gap is direct, at Γ."]}, "run_times": {"relaxation_and_ground_state": ["The learned potential PET-MAD, first guess at the structure, which DFT may not use (28 atoms): 11 s on 4 vCPUs (AMD EPYC).", "r²SCAN single point, 2 runs (28 atoms): 16 s (16 k-points, spin-polarised) and 23 s (105 k-points) on 4 vCPUs (Intel Xeon 6975P-C).", "r²SCAN relaxation (28 atoms, 16 k-points, 4 steps): 32 s on 4 vCPUs (Intel Xeon Platinum 8259CL).", "r²SCAN single point with band energies (28 atoms, 16 k-points, bands at 58 k-points): 3 s on one H100 GPU.", "r²SCAN single point with band energies (28 atoms, 16 k-points, bands at 4 k-points): 4 s on 16 vCPUs (AMD EPYC).", "Together these used 6.5 vCPU-minutes and 3 s of an H100."]}}